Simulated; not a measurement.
{"formula": "La12MgIn3", "space_group": "P4/mmm", "property": "orbital make-up of the electronic states", "method": {"name": "r²SCAN, with Löwdin's projections of the states", "program": "our DFT code", "known_error": "In our tests on 61 crystals, our DFT code and VASP agreed within 0.05 eV on a centre and 1 point on a share nine times in ten, but another choice of orbitals often changes a share by 10 to 60% of itself, and typically moves a centre by 0.1 eV, or by 0.3 for an early metal's d and 0.7 for a metal's p."}, "notes": ["Our DFT code projects the states on free atoms' orbitals, made orthogonal by Löwdin's method, and our own script averages over energy, so counts and shares are approximate.", "A shell's centre is the mean energy of the middle 80% of its filled states, over all its element's atoms, and its marks are the means around their 10% and 90% points. Its count includes its share of the bonds, so a formally empty shell has one too.", "Energies are from the Fermi level, and states are counted down to −12 eV, or −17 for La 5d, In 5s and In 5p. A shell may have gaps between its marks, so its centre is a mean and needn't be a level. Weight in a distant band can pull a mark far out, and the centre too.", "Densities of states are of both spins, and are converged to about 5%, except beside narrow peaks and in dips. Those at the Fermi level are averaged over about 0.1 eV, so beside a steep edge they take in its tail.", "The rest of the states lies in shells that aren't named, such as most elements' outer s, or in no orbital, as between the atoms. Most metals' empty p shells aren't projected on, so their neighbours' counts and shares take in part of that weight.", "The d shell of La is wide enough to take in part of the neighbours' states, so its weight in the filled states and at the Fermi level can be too high.", "The f shell of La is empty in the free atom, so its count is mixed in from other states, and its weight in the filled states and at the Fermi level depends much on the projection.", "These states are calculated without spin–orbit coupling, which would split In 5p."], "caution": "The crystal's structure or ground state is in some doubt; see the notes after the results.", "values": {"filled_shells": {"La 5d": {"electrons_per_atom": 2.3, "centre_eV": -0.99, "lower_mark_eV": -2.9, "upper_mark_eV": -0.2}, "La 4f": {"electrons_per_atom": 0.1, "centre_eV": -0.71, "lower_mark_eV": -1.9, "upper_mark_eV": -0.1}, "In 5s": {"electrons_per_atom": 1.2, "centre_eV": -5.16, "lower_mark_eV": -5.5, "upper_mark_eV": -4.4}, "In 5p": {"electrons_per_atom": 2.1, "centre_eV": -1.2, "lower_mark_eV": -2.0, "upper_mark_eV": -0.4}}, "states_at_the_fermi_level_per_eV_per_atom": 1.19, "mean_states_per_eV_per_atom_in_ranges_from_the_fermi_level": {"−1.5 to 0 eV": 1.29, "−0.3 to 0 eV": 1.1, "0 to 0.3 eV": 1.37, "0 to 1.5 eV": 1.45}, "shares_at_the_fermi_level_percent": {"La 5d": 77, "In 5p": 8, "La 4f": 7, "the rest": 7}, "states_at_the_fermi_level_per_eV_per_atom_of_its_element": {"La 5d": 1.22, "La 4f": 0.12, "In 5s": 0.012, "In 5p": 0.51}}, "structure": {"cell": {"a": 5.106, "c": 20.274}, "sites": [["La", "1a", 0, 0, 0], ["La", "1b", 0, 0, 0.5], ["La", "2g", 0, 0, 0.2486], ["La", "4i", 0, 0.5, 0.1271], ["La", "4i", 0, 0.5, 0.3755], ["Mg", "1c", 0.5, 0.5, 0], ["In", "1d", 0.5, 0.5, 0.5], ["In", "2h", 0.5, 0.5, 0.2511]], "relaxed_in": "r²SCAN", "starting_structure": "a calculated one from the Alexandria database"}, "ground_state": {"method": "r²SCAN", "program": "our DFT code", "energy_above_hull_meV_per_atom": 16, "magnetic_order": "ferrimagnetic", "kind_of_order_is_decided_in_this_method": false}, "notes_on_the_results": {"notes": ["Within 1.5 eV of the Fermi level the density of states, per eV and atom and averaged over about 0.1 eV, is highest (2.25) at +1.15 eV. Within 1.5 eV of the Fermi level it is lowest (0.98) at the lower end of that range.", "The remaining notes are on the crystal's structure and ground state.", "The magnetic order is undecided, since the lowest states are too close to rank with confidence. DFT often gives a metal weak moments that the real one lacks, so this one's may not be real."]}, "run_times": {"this_property": ["Our DFT code, r²SCAN single point with density of states (16 atoms, 147 k-points, 676-point k-mesh for the density of states, spin-polarised): 2.2 min on 16 vCPUs (AMD EPYC)."]}}